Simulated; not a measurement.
{"formula": "ErPO4", "space_group": "I4_1/amd", "property": "point defect", "of": {"defect": "Er vacancy"}, "method": {"name": "HSE06 supercell at one k-point, with the atoms held where r²SCAN left them after a search in PBEsol, and corrected for its size", "program": "VASP 6.6.1, with our DFT code for the band gap and the permittivities, and pydefect 0.10.1 for the correction", "known_error": "This sort of defect wasn't checked systematically, but donors' levels deeper than 0.1 eV were 0.3 eV from measured ones on average, and anion vacancies' 0.5 eV; it binds localised holes less deeply than our study in r²SCAN, by up to 2 eV in the widest gaps."}, "notes": ["Charges from +3 to −3 were calculated, in a supercell of 72 atoms whose images lie 9.7 Å apart. There, at one mean-value k-point, away from Γ, VASP relaxed 54 defect structures with PBEsol, and then, with r²SCAN, the best at each charge that the defect held. A relaxation stops, often at its first step in the second functional, once it is predicted to gain under 4 meV more in the first or 8 meV in the second, and that gain is counted. One that runs out of steps may have up to 50 meV left. The size correction (after Kumagai and Oba) uses a static permittivity of 8.0 to 9.2 by axis.", "Only the nearest neighbours are listed, so longer bonds may be left out.", "The remaining notes are on the crystal's structure and ground state.", "Er is calculated as trivalent, with its 4f electrons held in the core, so their moment and levels are left out. Its PAW file is pslibrary's, regenerated with an added f projector that was set by agreement with VASP.", "The gap in r²SCAN is usually too narrow, but the 4f levels that are left out, above all Pr's and Tb's, can really lie inside a wide gap, and make the real one narrower still."], "caution": "Some of these results are doubtful; see the notes after them.", "structure": {"origin_choice": 2, "cell": {"a": 6.835, "c": 5.971}, "sites": [["Er", "4a", 0, 0.75, 0.125], ["P", "4b", 0, 0.25, 0.375], ["O", "16h", 0, 0.0741, 0.2138]], "relaxed_in": "r²SCAN", "starting_structure": "a measured one from the Crystallography Open Database"}, "values": {"host_band_gap_eV": 8.09, "stable_charges": null, "transition_levels": [{"charges": "+1/-2", "above_valence_band_eV": null, "below_conduction_band_eV": null}, {"charges": "-2/-3", "above_valence_band_eV": 1.76, "below_conduction_band_eV": 6.33}]}, "ground_state": {"method": "r²SCAN", "program": "our DFT code", "energy_above_hull_meV_per_atom": 0, "magnetic_order_without_4f_moments": "none"}, "notes_on_the_results": {"notes": ["VASP then ran HSE06 on three of the defect's structures and on the perfect cell, with the atoms held. Those are the states that were stable in r²SCAN or might become so, and the hybrid hasn't tested any other charge. The valence-band top is the perfect cell's highest level, moved by r²SCAN's step from its k-point to the true top, and the gap of 8.1 eV is HSE06's by our DFT code. The 4f electrons of Er are held in the core, so any band edge, level or trapping that they would bring is left out.", "As the Fermi level rises through the gap, the defect's charge seems to go from +1 to −2, then −3. (+1/−2) isn't settled: at a charge of 0, a further hole may well be held like the one before it, but this method can't show by how much. The charge of +1 may not be stable at all, since the state at a charge of −1 may lie lower. (−2/−3) lies 1.76 eV above the valence-band top and 6.33 eV below the conduction-band bottom.", "Counting from the valence-band top, the study from r²SCAN's energies, in the same gap, has (+1/−2) unsettled at 0.90 eV; (−2/−3) at 2.61 eV. That study's energy at a charge of −2 isn't plain r²SCAN's, whose self-interaction tends to spread a carrier. The trapped hole's energy is taken from its orbital, as calculated in the same structure without that carrier. Not all of that study's levels are settled.", "At a charge of −3, its 8 nearest O (at first 2.28 to 2.35 Å away) move about 0.1 Å outwards. At a charge of −2, with one unpaired electron and 61% of the atoms' spin on one O, its 8 nearest O (at first 2.28 to 2.35 Å away) move about 0.1 Å outwards. At a charge of +1, one O atom nearby moves 2.1 Å, into the empty site, and then has 2 O at 1.41 to 1.54 Å.", "At a charge of +1, HSE06 leaves a force of 1.2 eV/Å, net of any in the perfect cell, on an atom, so that state might gain up to some tenths of an eV by relaxing. With self-interaction taken out, the study in r²SCAN traps a hole 2.61 eV from the valence-band top, at a charge of −2. Methods can differ by half an eV or more on such a carrier, even on one structure.", "At a charge of +3 and +1 at least one starting structure didn't settle, or rearranged the whole cell, and is left out. At a charge of −1 or above, the vacancy's holes can bond the anions around it in many ways. So further starting structures brought those anions together, or moved one towards the empty site. The most promising new structures, if any, were also relaxed in r²SCAN, and count where it finds them clearly lower. A still lower one isn't ruled out.", "These further numbers aren't settled. By HSE06's own states, at +1, −2 and −3, (+1/−2) lies 1.28 eV above the valence-band top.", "HSE06 often makes so wide a gap too narrow, by a few tenths of an eV or, in the widest, by over 2 eV, so levels may lie further from one edge or both than is given, and one just inside the true gap may be missed.", "The remaining notes are on the crystal's structure and ground state.", "Learned potentials relaxed some other structures of this formula and put them higher, and DFT didn't calculate them, so one may still be lower."]}, "run_times": {"this_property": ["Our DFT code, r²SCAN single point (12 atoms, 4×4×4 k-mesh): 5 s on 4 vCPUs (Intel Xeon 6975P-C).", "Our DFT code, HSE06 single point with band energies (12 atoms, 32 k-points, bands at 1 k-point): 18 s on 16 vCPUs (AMD EPYC).", "Our DFT code, r²SCAN single point with band energies (12 atoms, 5×5×5 k-mesh, bands at 4 k-points): 6 s on 4 vCPUs (AMD EPYC).", "Our DFT code, r²SCAN DFPT Γ-point phonons, permittivity and Born charges with their ground state (12 atoms, 4×4×4 k-mesh): 47 s on 16 vCPUs (AMD EPYC).", "pydefect, finite-size charge corrections, 65 runs: 2 to 4 s each on 4 vCPUs, summing to 2.5 min.", "Its runs, timed or not, include those on the perfect crystal, and the semilocal search for the defect's structures."]}}